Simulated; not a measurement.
{"formula": "Ba2Pt5Ag5", "space_group": "Pmmm", "property": "optical response and colour of a metal", "method": {"name": "r²SCAN", "program": "dft", "known_error": "In our tests on 21 metals, its reflectance near 633 nm missed the measured one by 4 percentage points in the median, but by 19 to 28 in copper, TiN and AuAl₂, and in an earlier test by 38 in VN."}, "notes": ["The spectrum is that of independent particles, without local fields or spin–orbit coupling. The free electrons' damping isn't calculated, but taken as 0.1 eV. The transitions between bands are smeared by 0.1 eV, and their lifetimes, which would smooth peaks and dips, are left out.", "A reflectance is a flat surface's at normal incidence, and the colour is that of its mirror reflection in daylight. They and ε are means over polarisations. The film is free-standing and has that mean ε, and the sunlight is AM1.5G. The sphere is far smaller than the wavelength, and a value for a range is a mean over photon energy.", "r²SCAN puts the filled d bands of Ag too high, so any transitions from them begin too low, in a true metal by some tenths of an eV.", "The lowest plasmon is taken as the first energy at which ε₁ rises through zero with an ε₂ under 2, or under 5 if that zero is sharp. The strongest peak of energy loss can lie far higher. Over 8 eV ε₁ often grazes zero, so the plasmon can be many eV wide, and another zero could have counted. Its energy hasn't been tested against measurement."], "structure": {"cell": {"a": 4.495, "b": 5.619, "c": 9.754}, "sites": [["Ba", "1a", 0, 0, 0], ["Ba", "1g", 0, 0.5, 0.5], ["Pt", "1d", 0.5, 0, 0.5], ["Pt", "4v", 0.5, 0.251, 0.2548], ["Ag", "1f", 0.5, 0.5, 0], ["Ag", "2q", 0, 0, 0.3329], ["Ag", "2r", 0, 0.5, 0.1725]], "relaxed_in": "r²SCAN", "starting_structure": "a calculated one from the Alexandria database"}, "values": {"unscreened_plasma_energy_of_free_electrons_eV": 3.87, "least_unscreened_plasma_energy_over_polarisations_eV": 3.46, "polarisation_of_plasmon_and_onset": "along a", "lowest_plasmon_eV": 23.2, "interband_onset_eV": null, "reflectance_percent": {"450 nm": 54, "550 nm": 56, "633 nm": 56, "650 nm": 57}, "permittivity_at_633_nm": {"ε1": 0.81, "ε2": 23}, "interband_ε2": {"0.5 eV": 15, "0.75 eV": 9.6, "1 eV": 11, "1.25 eV": 19, "1.5 eV": 24, "2 eV": 23, "3 eV": 11, "5 eV": 4.6}, "colour_CIELAB": {"L*": 79, "a*": 0, "b*": 2, "C*": 2}, "sunlight_absorbed_by_an_opaque_piece_percent": 46, "daylight_through_a_10_nm_film_percent": 22, "width_of_hyperbolic_range_eV": 0.0, "absorption_of_a_small_sphere_in_water_um2_per_um3": {"400 to 700 nm": 16, "700 to 1350 nm": 4.3}, "mean_interband_ε2_from_800_to_2500_nm": 15}, "ground_state": {"method": "r²SCAN", "program": "dft", "energy_above_hull_meV_per_atom": 28, "magnetic_order": "none"}, "notes_on_the_results": {"notes": ["The free electrons' plasma energy is 3.87 eV (4.2 along a, 3.9 along b and 3.5 along c). The plasmon is given for light polarised along a, where the crystal conducts best. That polarisation's ε₁ first rises through zero at 0.87 eV, but with an ε₂ of 10 that is too damped to count as a plasmon. The lowest zero that is sharp, or has little loss, is the plasmon at 23.20 eV.", "Up to 8 eV, the mean ε₂ of the transitions between bands has a local peak of 27 at 1.7 eV. For light polarised along a, the ε₂ of the transitions between bands is already over 1 at 0.3 eV, the lowest energy that is looked at, so no onset is given. A clear window, in which it stays under 1 just above the plasmon, is looked for only where the plasmon lies under 5 eV.", "At 633 nm, by axis, ε is 1.2 + 27i along a, −5.4 + 21i along b and 6.6 + 23i along c. Depending on the polarisation, it reflects 58% along a, 60% along b and 52% along c, a contrast of 8 points.", "The absorption of a small sphere of it in water has no strong, clear peak between 0.5 and 5 eV, but rises to 70 μm² per μm³ by 5 eV. The sphere's plasmon needs ε₁ near −3.5 and a small ε₂.", "From 5.19 eV to 6.95 eV, ε₁ is negative for one polarisation and positive for another, and that is the widest of several such stretches. But to count as hyperbolic it has to be larger in size than ε₂ in both, and no such range is 0.05 eV wide. Within that stretch it comes nearest at 5.72 eV, where ε is −0.63 + 4.0i along a, 0.76 + 4.8i along b and 0.10 + 5.2i along c."]}, "run_times": {"this_property": ["r²SCAN single point with independent-particle optics (12 atoms, 252 k-points, 126-point k-mesh for the optics, 210 bands, k·p interpolation between the k-points): 2.9 min on 4 vCPUs (Intel Xeon)."]}}